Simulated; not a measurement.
{"formula": "LaRhCuAl2", "space_group": "P4/nmm", "property": "orbital make-up of the electronic states", "method": {"name": "r²SCAN, with Löwdin's projections of the states", "program": "our DFT code", "known_error": "In our tests on 61 crystals, our DFT code and VASP agreed within 0.05 eV on a centre and 1 point on a share nine times in ten, but another choice of orbitals often changes a share by 10 to 60% of itself, and typically moves a centre by 0.1 eV, or by 0.3 for an early metal's d and 0.7 for a metal's p."}, "notes": ["Our DFT code projects the states on free atoms' orbitals, made orthogonal by Löwdin's method, and our own script averages over energy, so counts and shares are approximate.", "A shell's centre is the mean energy of the middle 80% of its filled states, over all its element's atoms, and its marks are the means around their 10% and 90% points. Its count includes its share of the bonds, so a formally empty shell has one too.", "Energies are from the Fermi level, and states are counted down to −12 eV, or −17 for La 5d and Al 3p. A shell may have gaps between its marks, so its centre is a mean and needn't be a level. Weight in a distant band can pull a mark far out, and the centre too.", "Densities of states are of both spins, and are converged to about 5%, except beside narrow peaks and in dips. Those at the Fermi level are averaged over about 0.1 eV, so beside a steep edge they take in its tail.", "The rest of the states lies in shells that aren't named, such as most elements' outer s, or in no orbital, as between the atoms. Most metals' empty p shells aren't projected on, so their neighbours' counts and shares take in part of that weight.", "The d shell of La is wide enough to take in part of the neighbours' states, so its weight in the filled states and at the Fermi level can be too high.", "The f shell of La is empty in the free atom, so its count is mixed in from other states, and its weight in the filled states and at the Fermi level depends much on the projection."], "values": {"filled_shells": {"La 5d": {"electrons_per_atom": 2.2, "centre_eV": -2.43, "lower_mark_eV": -5.9, "upper_mark_eV": -0.3}, "La 4f": {"electrons_per_atom": 0.2, "centre_eV": -1.85, "lower_mark_eV": -4.3, "upper_mark_eV": -0.3}, "Rh 4d": {"electrons_per_atom": 8.4, "centre_eV": -2.75, "lower_mark_eV": -4.4, "upper_mark_eV": -1.5}, "Cu 3d": {"electrons_per_atom": 9.7, "centre_eV": -3.46, "lower_mark_eV": -4.0, "upper_mark_eV": -2.8}, "Al 3p": {"electrons_per_atom": 2.2, "centre_eV": -2.73, "lower_mark_eV": -6.4, "upper_mark_eV": -0.5}}, "states_at_the_fermi_level_per_eV_per_atom": 0.52, "mean_states_per_eV_per_atom_in_ranges_from_the_fermi_level": {"−1.5 to 0 eV": 0.52, "−0.3 to 0 eV": 0.42, "0 to 0.3 eV": 0.6, "0 to 1.5 eV": 0.49}, "shares_at_the_fermi_level_percent": {"Al 3p": 37, "La 5d": 34, "Rh 4d": 8, "Cu 3d": 5, "La 4f": 3, "the rest": 13}, "states_at_the_fermi_level_per_eV_per_atom_of_its_element": {"La 5d": 0.9, "La 4f": 0.079, "Rh 4d": 0.2, "Cu 3d": 0.12, "Al 3p": 0.49}}, "structure": {"origin_choice": 2, "cell": {"a": 4.318, "c": 10.019}, "sites": [["La", "2c", 0.25, 0.25, 0.2446], ["Rh", "2a", 0.75, 0.25, 0], ["Cu", "2c", 0.25, 0.25, 0.63], ["Al", "2b", 0.75, 0.25, 0.5], ["Al", "2c", 0.25, 0.25, 0.8821]], "relaxed_in": "r²SCAN", "starting_structure": "a calculated one from the Open Quantum Materials Database"}, "ground_state": {"method": "r²SCAN", "program": "our DFT code", "energy_above_hull_meV_per_atom": 29, "magnetic_order": "none"}, "notes_on_the_results": {"notes": ["Within 1.5 eV of the Fermi level the density of states, per eV and atom and averaged over about 0.1 eV, is highest (0.63) at +0.10 eV. Within 1.5 eV of the Fermi level it is lowest (0.40) at +1.45 eV."]}, "run_times": {"this_property": ["Our DFT code, r²SCAN single point with density of states (10 atoms, 256 k-points, 1,575-point k-mesh for the density of states): 14 s on 16 vCPUs (AMD EPYC)."]}}